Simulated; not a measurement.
{"formula": "Ag2W2O7", "space_group": "P-1", "property": "doping limits", "method": {"name": "r²SCAN supercells of the charged native defects, at one k-point, corrected for their size, and set against HSE06's band edges", "program": "VASP 6.6.1, with our DFT code for the band edges and the permittivity, and pydefect 0.10.1 for the correction", "known_error": "Where two crystals' limits differed by 0.75 eV or more, the one with the lower value had reached the higher measured carrier density in 26 of 26 p-type pairs, mostly against three oxides, and 36 of 47 n-type ones, and in wide gaps the limits can be too hopeful by 0.7 eV or more."}, "notes": ["The limits are from vacancies of Ag, W and O; interstitial Ag, W and O; the antisites O on Ag, O on W, Ag on O, W on O, W on Ag and Ag on W. Of the sites of O, only three were calculated. Net charges are in brackets, with any spin. With its electrons paired, each is taken at its usual charges, or, if it has none, at growing charges of both signs, up to one that is too great for it, and beyond 4 only as far as its ions' full charges lead. Unpaired electrons are tried where one of those states has a level for them. A listed state needn't be the defect's stable one anywhere in the gap, and at a high charge may include carriers that the host traps beside it. The supercell has 88 atoms, and its images lie 10.1 Å apart. There, at one mean-value k-point, away from Γ, VASP relaxed 129 defect structures with PBEsol, and then, with r²SCAN, each defect's best at each charge that it held. A relaxation stops, often at its first step in the second functional, once it is predicted to gain under 4 meV more in the first or 8 meV in the second, and that gain is counted. One that runs out of steps may have up to 50 meV left. The size correction (after Kumagai and Oba) uses a static permittivity of 10 to 21 by axis.", "A limit is the Fermi level at which the first of these native defects costs nothing, and says nothing of whether a dopant dissolves or is shallow.", "The remaining notes are on the crystal's structure and ground state.", "r²SCAN puts Cu's and Ag's filled d levels too high, so such a compound's gap is typically 0.8 to 1.5 eV too narrow, and can close."], "caution": "The crystal's structure or ground state is in some doubt; see the notes after the results.", "values": {"host_band_gap_eV": 2.86, "p_type_limit_above_valence_band_eV": 0.52, "n_type_limit_below_conduction_band_eV": 0.8, "growth_for_these_limits": "the one that needs the least gas"}, "structure": {"cell": {"a": 6.014, "b": 7.084, "c": 7.605, "alpha": 72.55, "beta": 85.53, "gamma": 76.52}, "sites": [["Ag", "2i", 0.2212, 0.2132, 0.2452], ["Ag", "2i", 0.2237, 0.835, 0.539], ["W", "2i", 0.2321, 0.2465, 0.7239], ["W", "2i", 0.2254, 0.7906, 0.046], ["O", "2i", 0.0733, 0.7865, 0.2954], ["O", "2i", 0.1075, 0.1426, 1.0018], ["O", "2i", 0.1654, 0.5052, 0.6983], ["O", "2i", 0.2771, 0.5361, 0.0686], ["O", "2i", 0.2987, 0.9016, 0.8046], ["O", "2i", 0.3424, 0.2271, 0.5051], ["O", "2i", 0.482, 0.816, 0.1536]], "relaxed_in": "r²SCAN", "starting_structure": "a measured one from the Crystallography Open Database"}, "ground_state": {"method": "r²SCAN", "program": "our DFT code", "energy_above_hull_meV_per_atom": 0, "magnetic_order": "none"}, "notes_on_the_results": {"notes": ["Aligned by the mean electrostatic potential, HSE06's valence-band top lies 0.75 eV below r²SCAN's, and its conduction-band bottom 0.37 eV above r²SCAN's, whose gap is 1.74 eV with the supercell's settings. These values leave out spin–orbit coupling, which narrows the ground state's gap by 0.03 eV. HSE06 can make a gap this wide too narrow, and both limits too hopeful. In our tests the limits were up to 0.7 eV too hopeful in main-group oxides and nitrides, and the gaps fell shortest in salts, while those of titanates and a tantalate were about right. The chemical potentials are bounded by the crystal's competing phases, calculated in our DFT code with r²SCAN at 0 K, and by O₂ at 1000 K and 1 bar, with free energies from CODATA and the NIST-JANAF tables. Any lower form of its own formula is ignored.", "p-type limit: 0.52 eV, counted from the valence-band top into the gap. With the Fermi level there, interstitial Ag (+) costs nothing. This is with chemical potentials, counted from the elements at 0 K, of 0.00 eV for Ag, −7.15 eV for W and −0.70 eV for O, in equilibrium with elemental Ag and solid WO₃ from the Materials Project. By these energies the crystal can't form from O₂ at 1000 K and 1 bar (−1.10 eV for O), so the growth that needs the least of that gas is taken, whether or not it is the best. For p-type doping it is usually the worst.", "In that growth, with the Fermi level at the valence-band top, the formation energies, in the order in which the donors would pin it, are −0.52 eV for interstitial Ag (+), −0.37 eV for the O vacancy (2+), −0.40 eV for Ag on O (3+), 0.41 eV for W on Ag (5+), 0.72 eV for interstitial W (6+), 1.52 eV for interstitial W (5+, spin 1/2), 1.41 eV for W on Ag (4+, spin 1/2), 2.83 eV for W on O (8+), 0.90 eV for Ag on O (2+, spin 1/2), 3.59 eV for W on O (7+, spin 1/2), 3.98 eV for W on O (6+), 5.05 eV for W on O (5+, spin 1/2), 6.09 eV for W on O (4+), 2.34 eV for Ag on O (+), 7.31 eV for W on O (3+, spin 1/2), 3.76 eV for O on Ag (+), 8.79 eV for W on O (2+) and 10.84 eV for W on O (+, spin 1/2). Interstitial Ag (+) has 3 O at 2.13 to 2.37 Å.", "n-type limit: 0.80 eV, counted from the conduction-band bottom into the gap. With the Fermi level there, the Ag vacancy (−) costs nothing. This is in the same growth.", "In that growth, with the Fermi level at the conduction-band bottom, the formation energies, in the order in which the acceptors would pin it, are −0.80 eV for the Ag vacancy (−), −2.52 eV for Ag on W (5−), −1.10 eV for O on Ag (3−), −0.68 eV for interstitial O (2−), −1.01 eV for the W vacancy (6−), −0.84 eV for the W vacancy (5−, spin 1/2), −0.55 eV for O on W (4−, spin 1), −0.41 eV for O on W (5−, spin 1/2), −0.16 eV for O on Ag (2−, spin 1/2), −0.14 eV for O on W (6−), 0.69 eV for O on W (3−, spin 1/2), 0.38 eV for interstitial O (−, spin 1/2), 1.99 eV for O on W (2−), 1.13 eV for O on Ag (−, spin 1) and 4.96 eV for Ag on O (−). Where a defect costs more at a greater charge, by these energies it never takes that charge with the Fermi level in the gap. For a lower form of the W vacancy (6−) there is only a rough estimate from PBEsol, by which it would pin the Fermi level later. Around the Ag vacancy (−), its 4 nearest O (at first 2.27 to 2.56 Å away) move about 0.05 Å outwards.", "O on Ag (3+), O on Ag (2+), O on W (2+) and O on W (+) are left out, since each doesn't hold that charge here, and takes electrons from the valence band or from distant atoms. O on W (8−), O on W (7−), Ag on O (3−), Ag on O (2−), W on O (2−), W on O (4−), W on O (−) and W on O (3−) are left out, since each doesn't hold that charge here, and gives electrons to the conduction band or to distant atoms. Whether a defect holds a charge was tested only in PBEsol or r²SCAN, so a state that is left out might be held with the Fermi level between r²SCAN's band edge and HSE06's. The p-type limit lies beyond r²SCAN's own band edge, so such a state could pin the Fermi level sooner. A hole or an electron in a wide orbital that is made of a band's own states is taken to move with that band's edge from r²SCAN to HSE06. The formation energies above include that change, which is 1.49 eV for O on Ag (+) and 0.73 eV for Ag on O (−).", "The remaining notes are on the crystal's structure and ground state.", "The crystal's relaxation moved far from the starting structure."]}, "run_times": {"this_property": ["Our DFT code, r²SCAN single point (22 atoms, 36 k-points): 13 s on 4 vCPUs (Intel Xeon 6975P-C).", "Our DFT code, HSE06 single point with band energies (22 atoms, 36 k-points, bands at 1 k-point): 2.8 min on 16 vCPUs (AMD EPYC).", "Our DFT code, r²SCAN single point with band energies (22 atoms, 72 k-points, bands at 4 k-points): 19 s on 4 vCPUs (AMD EPYC 9R45).", "Our DFT code, r²SCAN DFPT Γ-point phonons, permittivity and Born charges with their ground state (22 atoms, 60 k-points, further k-points of its own for the field's response): 10 s on one H100 GPU.", "pydefect, finite-size charge corrections, 167 runs: 2 to 4 s each on 4 vCPUs (Intel Xeon), summing to 5.7 min.", "Its runs, timed or not, include those on the perfect crystal, and any on an element, but not those behind its hull of competing phases."]}}